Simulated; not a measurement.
{"formula": "BaGa2Se2S2", "space_group": "Cccm", "property": "electric field gradients and quadrupole couplings", "method": {"name": "r²SCAN+rVV10", "program": "dft", "known_error": "In our tests on 74 crystals, 83 quadrupole couplings of various elements lay typically 10% from the measured ones, and within 25% four times in five, though small ones can be far off."}, "notes": ["The gradients are for atoms at rest. Vzz is the tensor's principal value of largest size. A coupling is the size of eQVzz/h, for the isotope's tabulated quadrupole moment Q (Stone, IAEA, INDC(NDS)-0833, 2021).", "The remaining notes are on the crystal's structure and ground state.", "The gap in r²SCAN+rVV10 is typically 20 to 30% too narrow, by our tests."], "values": {"sites": {"Ba": {"Vzz_1e21_V_per_m2": 5.67, "asymmetry": 0.72, "isotope": "137Ba", "quadrupole_coupling_size_MHz": 32.3, "highest_NQR_line_MHz": 17.5}, "Ga": {"Vzz_1e21_V_per_m2": -2.22, "asymmetry": 0.8, "Vzz_axis": "at 50° to its shortest bond (to S)", "isotope": "69Ga", "quadrupole_coupling_size_MHz": 9.18, "highest_NQR_line_MHz": 5.06}, "Se": {"Vzz_1e21_V_per_m2": -21.7, "asymmetry": 0.5}, "S": {"Vzz_1e21_V_per_m2": -9.45, "asymmetry": 0.44, "isotope": "33S", "quadrupole_coupling_size_MHz": 15.9, "highest_NQR_line_MHz": 8.18}}}, "structure": {"cell": {"a": 6.145, "b": 11.006, "c": 11.214}, "sites": [["Ba", "4a", 0, 0, 0.25], ["Ga", "8l", 0.0077, 0.2567, 0], ["Se", "8l", 0.2431, 0.9156, 0], ["S", "8k", 0.25, 0.25, 0.1556]], "relaxed_in": "r²SCAN+rVV10", "starting_structure": "a calculated one, made by putting other elements into a structure from the Materials Project or the Crystallography Open Database and relaxing it with the learned potential PET-OMat"}, "ground_state": {"method": "r²SCAN+rVV10", "program": "dft", "energy_above_hull_meV_per_atom": 11, "magnetic_order": "none"}, "notes_on_the_results": {"notes": ["By Löwdin's projections, Ga's p orbital along the axis of Vzz holds 0.55 electrons, and the two across it 0.57 each on average. These counts move charge from anions to cations, so they compare only between sites with like neighbours, and to about 0.03 electron. In our tests an imbalance of under 0.2 electron followed the gradient poorly."]}, "run_times": {"this_property": ["r²SCAN+rVV10 single point with electric field gradients (14 atoms, 108 k-points): 25 s on 4 vCPUs (AMD EPYC).", "r²SCAN+rVV10 single point (14 atoms, 108 k-points): 39 s on 4 vCPUs (AMD EPYC).", "Together these used 4.3 vCPU-minutes."]}}